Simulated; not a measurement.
{"formula": "Ag2SnTeSe2", "space_group": "Cmc2_1", "property": "point defect", "of": {"defect": "Te on Se's site"}, "method": {"name": "HSE06 supercell at one k-point, with the atoms held where r²SCAN+rVV10 left them after a search in PBEsol, and corrected for its size", "program": "VASP 6.6.1, with our DFT code for the band gap and the permittivities, and pydefect 0.10.1 for the correction"}, "notes": ["An electron that might trap itself beside it wasn't sought. Only the nearest neighbours are listed, so longer bonds may be left out.", "The remaining notes are on the crystal's structure and ground state.", "The ground state's two gaps alone don't show whether spin–orbit coupling has inverted the bands.", "r²SCAN+rVV10 puts Cu's and Ag's filled d levels too high, so such a compound's gap is typically 0.6 to 1.1 eV too narrow, and can close."], "caution": "Some of these results are doubtful; see the notes after them.", "structure": {"cell": {"a": 12.781, "b": 7.557, "c": 7.246}, "sites": [["Ag", "8b", 0.1724, 0.1549, 0], ["Sn", "4a", 0, 0.3161, 0.4534], ["Te", "4a", 0, 0.3271, 0.8446], ["Se", "8b", 0.1682, 0.1672, 0.3611]], "relaxed_in": "r²SCAN+rVV10", "starting_structure": "a calculated one from the Alexandria database"}, "values": {"host_band_gap_eV": 0.75, "stable_charges": [0], "transition_levels": []}, "ground_state": {"method": "r²SCAN+rVV10", "program": "our DFT code", "energy_above_hull_meV_per_atom": 61, "magnetic_order": "none"}, "notes_on_the_results": {"notes": ["Charges from +2 to −2 were calculated, in a supercell of 48 atoms whose images lie 10.5 Å apart. There, at one mean-value k-point, away from Γ, VASP relaxed 16 defect structures with PBEsol, and then, with r²SCAN+rVV10, the best at each charge that the defect held. A relaxation stops, often at its first step in the second functional, once it is predicted to gain under 4 meV more in the first or 8 meV in the second, and that gain is counted. One that runs out of steps may have up to 50 meV left. The size correction (after Kumagai and Oba) uses a static permittivity of 10.7 to 12.9 by axis, from our DFT code's perturbation theory with r²SCAN. That functional gives this crystal a direct gap of only 0.27 eV, so the permittivity is a rough one, from a coarse k-mesh that avoids the points of high symmetry.", "VASP then ran HSE06 on one of the defect's structures and on the perfect cell, with the atoms held. Those are the states that were stable in r²SCAN or might become so, and the hybrid hasn't tested any other charge. The valence-band top is the perfect cell's highest level, moved by r²SCAN's step from its k-point to the true top, and the gap of 0.7 eV is HSE06's by our DFT code. These values leave out spin–orbit coupling, which narrows the ground state's gap by 0.09 eV.", "The defect is neutral at every Fermi level, with no level found in the gap. No positive state was found to be stable in the gap. No negative state was found to be stable in the gap.", "Counting from the valence-band top, the study from r²SCAN+rVV10's energies, in the same gap, has no level in the gap.", "At a charge of 0, it has 1 Sn at 2.71 Å and 3 Ag at 2.74 Å, where Se had 1 Sn at 2.52 Å and 3 Ag at 2.63 Å."], "on_the_method": {"known_error": "This sort of defect wasn't checked systematically, but donors' levels deeper than 0.1 eV were 0.3 eV from measured ones on average, and anion vacancies' 0.5 eV."}}, "run_times": {"this_property": ["Our DFT code, r²SCAN single point, 2 runs (12 atoms): 8 s (36 k-points) and 26 s (5×5×5 k-mesh) on 4 vCPUs.", "Our DFT code, r²SCAN single point with band energies, 3 runs (12 atoms, 72 k-points): from 17 s (bands at 4 k-points) to 1.8 min (bands at 76 k-points) on 4 vCPUs (Intel Xeon), summing to 2.4 min.", "Our DFT code, HSE06 single point with band energies, 2 runs (12 atoms, 60 k-points): 3.6 min (bands at 2 k-points) and 4.6 min (bands at 5 k-points) on 16 vCPUs (AMD EPYC).", "Our DFT code, HSE06 single point (12 atoms, 60 k-points): 3.1 min on 16 vCPUs (AMD EPYC).", "Our DFT code, r²SCAN single point with band energies (12 atoms, 64 k-points, bands at 4 k-points): 22 s on 4 vCPUs (AMD EPYC).", "Our DFT code, r²SCAN DFPT permittivity and Born charges with their ground state (12 atoms, 3×3×3 k-mesh): 4.0 min on 16 vCPUs (AMD EPYC).", "Our DFT code, r²SCAN DFPT Γ-point phonons with their ground state (12 atoms, 3×3×3 k-mesh): 17 min on 16 vCPUs (AMD EPYC).", "pydefect, finite-size charge corrections, 14 runs: 2 to 3 s each on 4 vCPUs (AMD EPYC), summing to 34 s.", "Its runs, timed or not, include those on the perfect crystal, and the semilocal search for the defect's structures."]}}